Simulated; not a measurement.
{"formula": "TlSeO2F", "space_group": "P2_1/m", "property": "one free layer's structure and bands, and the energy to peel it off the crystal", "method": {"name": "r²SCAN+rVV10, with HSE06 for the gap that is marked so", "program": "dft", "known_error": "In our tests its exfoliation energies lay within the wide scatter of measurements for three crystals and 35% under the one measurement for a fourth, the gaps of 11 monolayers were on average a fifth narrower than tunnelling spectra give on a substrate (which itself narrows them), and the ionisation energies of three dichalcogenides were within 0.15 eV of the usual values on a substrate, so that with the narrow gaps their affinities came out 0.4 to 0.6 eV too large, while wide-gap BN's ionisation energy was 1.5 eV too small. Those tests were all without HSE06."}, "notes": ["X lies along the layer's a, and Y along its b.", "Here k is in the reciprocal vectors of the layer's cell.", "The layer's other figures leave out spin–orbit coupling.", "The layer was relaxed with about 14 Å of vacuum between its images, keeping its symmetry, and wasn't tested for distortions or unstable vibrations. Its cell is converged to about 0.3% by its stress, with any steps made between relaxations in fixed cells.", "The space group and the ground state are the bulk crystal's, as are the sizes of the errors in the later notes, though their warnings about the method hold for the layer too.", "The remaining notes are on the crystal's structure and ground state.", "The gap in r²SCAN+rVV10 is typically 20 to 30% too narrow, by our tests."], "caution": "Some of these results are doubtful; see the notes after them.", "values": {"exfoliation_energy_meV_per_Å2": 18.0, "exfoliation_energy_meV_per_atom": 50, "layer_band_gap_eV": 3.48, "layer_gap_is_direct": null, "layer_least_direct_gap_eV": 3.49, "layer_least_direct_gap_at": "a point near k = (0.5, 0.42)", "layer_band_gap_hse06_eV": 4.22, "layer_band_gap_with_spin_orbit_eV": 3.46, "layer_ionisation_energy_eV": 5.91, "layer_electron_affinity_eV": 2.43, "layer_magnetic_order": "none", "layer_thickness_between_outermost_nuclei_Å": 4.95, "layer_strain_when_freed_percent": {"least": 0.4, "greatest": 0.8}, "layer_spacing_in_the_crystal_Å": 6.81, "shortest_contact_between_layers_Å": 3.03}, "structure": {"free_layer": {"layer_group_in_its_standard_setting": "p2_1/m11", "cell": {"a": 4.569, "b": 6.131, "gamma": 90.0}, "columns": ["element", "x", "y", "height_Å"], "atoms": [["Tl", 0.7479, 0.25, -1.263], ["Tl", 0.2521, 0.75, 1.263], ["Se", 0.2349, 0.75, -2.21], ["Se", 0.7651, 0.25, 2.21], ["O", 0.2531, 0.5365, -1.216], ["O", 0.2531, 0.9635, -1.216], ["O", 0.7469, 0.0365, 1.216], ["O", 0.7469, 0.4635, 1.216], ["F", 0.8309, 0.75, -2.477], ["F", 0.1691, 0.25, 2.477]], "relaxed_in": "r²SCAN+rVV10"}, "bulk_crystal": {"cell": {"a": 4.549, "b": 6.083, "c": 7.159, "beta": 108.07}, "sites": [["Tl", "2e", 0.1952, 0.25, 0.334], ["Se", "2e", 0.3826, 0.25, 0.8589], ["O", "4f", 0.302, 0.0331, 0.7141], ["F", "2e", 0.8127, 0.25, 0.9035]], "relaxed_in": "r²SCAN+rVV10", "starting_structure": "a calculated one, made by putting other elements into a structure from the Materials Project or the Crystallography Open Database and relaxing it with the learned potential PET-OMat"}}, "ground_state": {"method": "r²SCAN+rVV10", "program": "dft", "energy_above_hull_meV_per_atom": 2, "magnetic_order": "none"}, "notes_on_the_results": {"notes": ["The layer's gap comes out indirect, with its valence top at a point near k = (0.5, 0.44) and its conduction bottom at X, but by under 0.1 eV, too little for the method to settle.", "In HSE06, by the DFT code, at the same positions and without spin–orbit coupling, the layer's gap is 4.22 eV, direct or nearly so. The crystal's gap in HSE06 is 3.75 eV.", "In the DFT code's r²SCAN+rVV10, the layer's gap is 3.46 eV with spin–orbit coupling and 3.48 eV without.", "The shortest contact between the crystal's layers is Tl–F, which may be partly a chemical bond, unlike those in the van der Waals crystals of our tests."]}, "run_times": {"this_property": ["r²SCAN+rVV10 single point, 9 runs (10 atoms): from 9 s (80 k-points) to 15 s (20 k-points, cell with vacuum) on 4 vCPUs, summing to 1.8 min.", "r²SCAN+rVV10 relaxation in a fixed cell, 4 runs (10 atoms, 20 k-points, cell with vacuum): from 9 s to 12 s (both of those: 5 steps) on 16 vCPUs, summing to 44 s.", "r²SCAN+rVV10 single point with band energies, 4 runs (10 atoms, cell with vacuum): from 8 s (20 k-points, bands at 49 k-points) to 14 s (20 k-points, bands at 73 k-points) on 16 vCPUs (AMD EPYC), summing to 43 s.", "r²SCAN+rVV10 single point with band energies, 2 runs (10 atoms, bands at 10 k-points, cell with vacuum): 11 s (16 k-points) and 18 s (20 k-points) on 4 vCPUs (AMD EPYC).", "HSE06 single point with band energies, 2 runs (10 atoms): 13 s (48 k-points, bands at 3 k-points) and 14 s (12 k-points, bands at 2 k-points, cell with vacuum) on 16 vCPUs (AMD EPYC).", "r²SCAN+rVV10+SOC single point with band energies (10 atoms, 18 k-points, bands at 15 k-points, cell with vacuum): 14 s on 16 vCPUs (AMD EPYC).", "Together these used 43 vCPU-minutes."]}}